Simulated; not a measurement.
{"formula": "Cs4MnCl6", "space_group": "Cc", "property": "relaxed structure and formation energy", "method": {"name": "r²SCAN+U+rVV10 (U = 1.7 eV on Mn)", "program": "dft", "known_error": "On oxides and halides with a U in our tests, it missed measured formation enthalpies by 0.03 eV per atom and volumes by 2% on average. Its competing phases and elements may have used any of our builds. Put on one zero, their energies agreed within 0.13 meV per atom in nine of ten, but about one magnetic run in fifty ended in another state."}, "notes": ["A learned potential took the relaxation's first steps, and DFT finished it. No distortion of lower symmetry was looked for, except any that an order of spins or orbitals brings, so the crystal may be unstable against one.", "The hull is built from a list of measured and predicted phases of these elements, in the same method. Most of those were relaxed by a learned potential and then loosely by DFT, which in a few left the potential's cell as it was.", "The energies of the metals with a U, and of O₂, F₂ and Cl₂, each have a shift that is fitted to measured formation enthalpies.", "A label such as Cs1 counts that element's sites, in the structure's order.", "The formation energy is relative to bcc Cs, Mn's fitted energy and Cl₂'s fitted energy.", "In our tests on five chlorides and bromides, the gap in r²SCAN with a U was up to 1.5 eV too narrow.", "r²SCAN+U+rVV10 can choose the wrong magnetic order, or give one to a crystal that really has none."], "caution": "Some of these results are doubtful; see the notes after them.", "values": {"formation_energy_eV_per_atom": -2.082, "energy_above_hull_meV_per_atom": 66, "band_gap_eV": 4.86, "gap_is_direct": true, "least_direct_gap_eV": 4.86, "density_g_per_cm3": 3.41, "volume_Å3_per_atom": 35.43, "magnetic_order": "antiferromagnetic", "kind_of_order_is_decided_in_this_method": false, "net_moment_μB_per_formula_unit": 0.0, "dimensions_of_bonding": 3, "is_polar": true, "nearest_neighbours_Å": {"Mn–Cl": 2.34, "Cs–Cl": 3.35}, "neighbours": {"Cs1": "7 Cl at 3.39 to 3.73 Å [1 more Cl at 4.40 Å]", "Cs2": "8 Cl at 3.47 to 3.85 Å", "Cs3": "7 Cl at 3.35 to 3.60 Å", "Cs4": "8 Cl at 3.38 to 3.78 Å [1 more Cl at 4.31 Å]", "Mn": "4 Cl (1 at 2.34 and 3 at 2.35 Å) [MnCl₄ tetrahedron, angles 106 to 113°]", "Cl1": "6 Cs at 3.35 to 3.78 Å", "Cl2, Cl4 and Cl5": "1 Mn at 2.34 to 2.35 Å and 5 Cs at 3.38 to 3.85 Å", "Cl3": "5 Cs at 3.39 to 3.70 Å", "Cl6": "1 Mn at 2.35 Å and 4 Cs at 3.60 to 3.78 Å"}, "shortest_distances_of_other_pairs_Å": {"Cs–Mn": 3.79}, "lowest_mixture_of_other_formulas": [{"formula": "Cs2MnCl4", "space_group": "I4/mmm", "share_of_atoms": 0.636, "formation_energy_eV_per_atom": -2.071, "structure_is_from": "the Materials Project"}, {"formula": "CsCl", "space_group": "Pm-3m", "share_of_atoms": 0.364, "formation_energy_eV_per_atom": -2.285, "structure_is_from": "the Materials Project"}], "energy_above_that_mixture_meV_per_atom": 66}, "structure": {"cell": {"a": 17.807, "b": 6.888, "c": 13.259, "beta": 106.55}, "sites": [["Cs", "4a", 0, 0.0683, 0], ["Cs", "4a", 0.0657, 0.4085, 0.3301], ["Cs", "4a", 0.2017, 0.1557, 0.7302], ["Cs", "4a", 0.3249, 0.2969, 0.1537], ["Mn", "4a", 0.3073, 0.1795, 0.4794], ["Cl", "4a", 0.0189, 0.1148, 0.7496], ["Cl", "4a", 0.1885, 0.0244, 0.4718], ["Cl", "4a", 0.1301, 0.4246, 0.1066], ["Cl", "4a", 0.2887, 0.4847, 0.3964], ["Cl", "4a", 0.3771, 0.2157, 0.657], ["Cl", "4a", 0.3878, -0.0027, 0.4023]], "relaxed_in": "r²SCAN+U+rVV10 (U = 1.7 eV on Mn)", "before_relaxation": {"source": "a calculated one from the Alexandria database", "space_group": "Cc", "cell": {"a": 17.223, "b": 8.855, "c": 15.726, "beta": 119.33}, "sites": [["Cs", "4a", 0, 0.0993, 0], ["Cs", "4a", 0.0681, 0.3631, 0.3213], ["Cs", "4a", 0.2259, 0.1646, 0.8215], ["Cs", "4a", 0.3301, 0.2602, 0.1671], ["Mn", "4a", 0.2985, 0.2712, 0.5915], ["Cl", "4a", 0.0456, 0.2628, 0.8387], ["Cl", "4a", 0.154, 0.2047, 0.557], ["Cl", "4a", 0.1711, 0.1772, 0.2208], ["Cl", "4a", 0.2955, 0.4762, 0.4917], ["Cl", "4a", 0.3731, 0.3513, 0.7573], ["Cl", "4a", 0.3757, 0.0715, 0.567]]}}, "notes_on_the_results": {"notes": ["The lowest orders that were compared lie within 1 meV per magnetic atom of each other, so in this method the crystal would order only below about 10 K, if at all, unless other pairs of spins couple more strongly.", "The crystal's relaxation moved far from the starting structure.", "The magnetic order is undecided, since the lowest states are too close to rank with confidence.", "The gap depends on the order: in r²SCAN+U+rVV10 and on the same k-points, another state, with a net moment of 5.0 μB per formula unit, has a gap that is 0.15 eV narrower.", "Occupations of the d shells' natural orbitals, out of 1 for each spin, with U = 1.7 eV on Mn: Mn, majority 1.00 × 2, 0.99 × 3 and minority 0.09, 0.08 × 2, 0.04 × 2.", "The band gap is direct, at Γ."]}, "run_times": {"relaxation_and_ground_state": ["The learned potential PET-OMat, first guess at the structure, which DFT may not use (22 atoms): 8 s on 4 vCPUs (Intel Xeon).", "r²SCAN+U+rVV10 single point, 19 runs (spin-polarised): from 13 s (22 atoms, 16 k-points, light settings) to 47 s (44 atoms, 12 k-points, light settings) on 16 vCPUs (Intel Xeon), summing to 8.9 min.", "r²SCAN+U+rVV10 relaxation, 4 runs (22 atoms, spin-polarised): from 28 s (15 k-points, 2 steps) to 2.5 min (12 k-points, 16 steps) on 16 vCPUs (Intel Xeon), summing to 5.8 min.", "r²SCAN+U+rVV10 single point with band energies, 2 runs (22 atoms, 60 k-points, spin-polarised): 65 s (bands at 7 k-points) and 3.0 min (bands at 82 k-points) on 16 vCPUs (Intel Xeon).", "Together these used 5.0 vCPU-hours."]}}